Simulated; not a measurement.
{"formula": "Cr3Pd12Zn", "space_group": "P4/mmm", "property": "relaxed structure and formation energy", "method": {"name": "r²SCAN", "program": "dft", "known_error": "On magnetic metals in our tests, it missed measured formation enthalpies by 0.08 eV per atom and volumes by 2% on average. Its competing phases and elements may have used any of our builds. Put on one zero, their energies agreed within 0.13 meV per atom in nine of ten, but about one magnetic run in fifty ended in another state."}, "notes": ["A learned potential took the relaxation's first steps, and DFT finished it. No distortion of lower symmetry was looked for, except any that an order of spins or orbitals brings, so the crystal may be unstable against one.", "The hull is built from a list of measured and predicted phases of these elements, in the same method. Most of those were relaxed by a learned potential and then loosely by DFT, which in a few left the potential's cell as it was.", "In our tests the cohesive energies of 22 transition metals missed by 0.4 eV per atom on average, and a compound carries its elements' errors in proportion.", "The states at the Fermi level are averaged over about 0.1 eV.", "A label such as Cr1 counts that element's sites, in the structure's order.", "Our list of phases has no other structure of this formula, so none was compared.", "r²SCAN puts the magnetic metals Cr, Fe and Co too low in energy beside many of their compounds, so one that has been made can seem unstable, most of all where that element is among its competing phases. In our tests, the formation energies of CoSb, Co₂P, Zr₂Co, HfCo₂, FeGe, FeSi and Cr₃Si lay about 0.1 to 0.2 eV per atom above measured ones, but those of Pt's alloys with Cr or Fe (CrPt₃, FePt, FePt₃ and Fe₃Pt) lay about as far below.", "r²SCAN can give a metal moments that are too large, or that the real one lacks, and can choose the wrong order."], "values": {"formation_energy_eV_per_atom": -0.204, "energy_above_hull_meV_per_atom": 7, "cohesive_energy_eV_per_atom": 4.02, "band_gap_eV": 0.0, "states_at_fermi_level_per_eV_per_atom": 1.22, "unenhanced_sommerfeld_coefficient_mJ_per_K2_per_mol_of_atoms": 2.87, "density_g_per_cm3": 10.6, "volume_Å3_per_atom": 14.67, "magnetic_order": "antiferromagnetic", "kind_of_order_is_decided_in_this_method": true, "net_moment_μB_per_formula_unit": 0.0, "dimensions_of_bonding": 3, "is_polar": false, "nearest_neighbours_Å": {"Cr–Pd": 2.74, "Pd–Pd": 2.74, "Pd–Zn": 2.74}, "neighbours": {"Cr1 and Cr2": "12 Pd at 2.74 to 2.75 Å [cuboctahedron]", "Pd1, Pd3 and Pd4": "4 Cr at 2.75 Å and 8 Pd at 2.74 to 2.75 Å [cuboctahedron]", "Pd2": "8 Pd at 2.74 Å and 4 Zn at 2.75 Å [cuboctahedron]", "Pd5": "8 Pd (2 at 2.74 and 6 at 2.75 Å), 2 Zn at 2.74 Å and 2 Cr at 2.74 Å [cuboctahedron]", "Zn": "12 Pd (8 at 2.74 and 4 at 2.75 Å) [cuboctahedron]"}, "shortest_distances_of_other_pairs_Å": {"Cr–Zn": 3.87, "Cr–Cr": 3.89, "Zn–Zn": 3.89}, "lowest_mixture_of_other_formulas": [{"formula": "CrPd3", "space_group": "Pm-3m", "share_of_atoms": 0.7, "formation_energy_eV_per_atom": -0.161, "structure_is_from": "the Materials Project"}, {"formula": "Pd2Zn", "space_group": "Pnma", "share_of_atoms": 0.188, "formation_energy_eV_per_atom": -0.48, "structure_is_from": "the Materials Project"}, {"formula": "CrPd8", "space_group": "I4/mmm", "share_of_atoms": 0.113, "formation_energy_eV_per_atom": -0.078, "structure_is_from": "OQMD"}], "energy_above_that_mixture_meV_per_atom": 7}, "structure": {"cell": {"a": 3.89, "c": 15.512}, "sites": [["Cr", "1a", 0, 0, 0], ["Cr", "2g", 0, 0, 0.2508], ["Pd", "1c", 0.5, 0.5, 0], ["Pd", "1d", 0.5, 0.5, 0.5], ["Pd", "2h", 0.5, 0.5, 0.2504], ["Pd", "4i", 0, 0.5, 0.1256], ["Pd", "4i", 0, 0.5, 0.3754], ["Zn", "1b", 0, 0, 0.5]], "relaxed_in": "r²SCAN", "before_relaxation": {"source": "a calculated one from the Alexandria database", "space_group": "P4/mmm", "cell": {"a": 3.909, "c": 15.609}, "sites": [["Cr", "1a", 0, 0, 0], ["Cr", "2g", 0, 0, 0.2495], ["Pd", "1c", 0.5, 0.5, 0], ["Pd", "1d", 0.5, 0.5, 0.5], ["Pd", "2h", 0.5, 0.5, 0.2495], ["Pd", "4i", 0, 0.5, 0.1251], ["Pd", "4i", 0, 0.5, 0.3735], ["Zn", "1b", 0, 0, 0.5]]}}, "notes_on_the_results": {"notes": ["The formation energy is relative to antiferromagnetic bcc Cr, fcc Pd (ferromagnetic in r²SCAN, unlike the real metal; the moments lower that metal by about 10 meV per Pd atom) and hcp Zn."]}, "run_times": {"relaxation_and_ground_state": ["The learned potential PET-OMat, first guess at the structure, which DFT may not use (16 atoms): 9 s on 4 vCPUs (AMD EPYC).", "r²SCAN single point, 3 runs (16 atoms, spin-polarised): from 11 s (36 k-points) to 22 s (200 k-points, light settings) on 4 vCPUs (AMD EPYC), summing to 53 s.", "r²SCAN single point, 16 runs (spin-polarised): from 7 s (16 atoms, 243 k-points, light settings) to 67 s (32 atoms, 128 k-points, light settings) on 16 vCPUs, summing to 7.4 min.", "r²SCAN relaxation, 2 runs (16 atoms, spin-polarised): 27 s (196 k-points, 5 steps) and 77 s (864 k-points, 4 steps) on 16 vCPUs (Intel Xeon).", "r²SCAN single point with band energies (32 atoms, 400 k-points, bands at 65 k-points, spin-polarised): 67 s on 16 vCPUs (AMD EPYC).", "Together these used 2.8 vCPU-hours."]}}